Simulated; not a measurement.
{"formula": "TbScO3", "space_group": "Pnma", "property": "relaxed structure and ground state", "method": {"name": "rVV10", "program": "VASP 6.6.1", "in_general": "The crystal is relaxed with density functional theory in VASP, a plane-wave PAW code, using rVV10, a nonlocal van der Waals functional, with spin. DFT starts from a learned potential's guess (PET-MAD or PET-OMat) where that lies near the starting structure, and from the starting structure too where the guess goes far. A few collinear magnetic orders are tried wherever a moment survives, and the relaxation keeps the starting symmetry unless such an order lowers it. All this is at 0 K, for perfectly ordered crystals, without zero-point energy, spin–orbit coupling or a Hubbard U. VASP gives the energies, forces and stresses, and our own optimiser moves the atoms and the cell, with the stress corrected for the finite cutoff.", "caveats": ["Holding 4f in the core can leave false steps in formation energy against La and Lu, which keep it in the valence. We haven't measured them in rVV10. A frozen 4f shell overstates the lanthanides' contraction. In our r²SCAN tests against measured cells, insulators' volumes were typically 2% too large with Pr or Nd and 1 to 2% too small with Dy to Tm, against 0.5% too large with Y, La or Lu.", "Tb's filled 4f level can really lie above the anions' bands, and narrow the gap greatly. Tb₂O₃'s measured optical gap is 3.8 eV (quoted by Gillen et al., arXiv:1208.0503), while in our test HSE06 gave 5.1 with that shell frozen.", "Our PAW files hold the 4f electrons of Tb in the core, as those of a trivalent ion, so its 4f moments and levels are left out unless a method treats that shell by name."]}, "notes": ["Tb is calculated as trivalent, with its 4f electrons held in the core, so their moment and levels are left out."], "values": {"volume_Å3_per_atom": 12.68, "density_g_per_cm3": 6.6, "formation_energy_eV_per_atom": -3.765, "band_gap_eV": 4.39, "least_direct_gap_eV": 4.39, "magnetic_order_without_4f_moments": "none"}, "structure": {"cell": {"a": 5.787, "b": 7.98, "c": 5.493}, "sites": [["Tb", "4c", 0.0624, 0.25, 0.482], ["Sc", "4a", 0, 0, 0], ["O", "4c", 0.4468, 0.25, 0.6258], ["O", "8d", 0.194, 0.5652, 0.6909]], "relaxed_in": "rVV10", "starting_structure": "a measured one from the Crystallography Open Database", "before_relaxation": {"space_group": "Pnma", "cell": {"a": 5.729, "b": 7.917, "c": 5.465}, "sites": [["Tb", "4c", 0.0595, 0.25, 0.4836], ["Sc", "4a", 0, 0, 0], ["O", "4c", 0.4449, 0.25, 0.6202], ["O", "8d", 0.2007, 0.5564, 0.6918]]}}, "measured": ["Measured at an unlisted temperature: a = 5.729 Å, b = 7.917 Å and c = 5.465 Å (Liferovich and Mitchell, Journal of Solid State Chemistry 177, 2188, 2004; COD 1534045). The relaxed volume is 2.3% larger. In the measured cell, the relaxed fractional coordinates put every atom within 0.08 Å of its measured place."], "notes_on_the_results": {"notes": ["Relaxed TbScO₃: space group Pnma, 20 atoms in the primitive cell, 12.68 Å³ per atom, 6.60 g/cm³", "Neighbours: Tb has 8 O at 2.26 to 2.87 Å [1 more O at 3.40 Å]. Sc has 6 O (2 at 2.10, 2 at 2.12 and 2 at 2.13 Å) [ScO₆ octahedron]. O1 has 2 Sc at 2.13 Å and 2 Tb at 2.26 and 2.36 Å. O2 has 2 Sc at 2.10 and 2.12 Å and 3 Tb (1 at 2.30, 1 at 2.59 and 1 at 2.87 Å). The shortest Tb–Sc distance is 3.23 Å, Tb–Tb 3.86 Å and Sc–Sc 3.99 Å.", "Formation energy: −3.765 eV per atom, from hcp Tb (space group P6_3/mmc), hcp Sc (space group P6_3/mmc) and O₂ molecules.", "Holding 4f in the core can leave false steps in formation energy against La and Lu, which keep it in the valence. We haven't measured them in rVV10. A frozen 4f shell overstates the lanthanides' contraction. In our r²SCAN tests against measured cells, insulators' volumes were typically 2% too large with Pr or Nd and 1 to 2% too small with Dy to Tm, against 0.5% too large with Y, La or Lu. Tb's filled 4f level can really lie above the anions' bands, and narrow the gap greatly. Tb₂O₃'s measured optical gap is 3.8 eV (quoted by Gillen et al., arXiv:1208.0503), while in our test HSE06 gave 5.1 with that shell frozen.", "Magnetism: no moments survive from a start with parallel spins. Tb's 4f moment is left out, since its 4f electrons are held in the core.", "Band gap (rVV10): 4.39 eV, direct, at Γ."]}, "run_times": {"this_calculation": ["VASP, rVV10 single point, 2 runs (20 atoms): 1.8 min (90 k-points) and 3.3 min (24 k-points, spin-polarised, light settings) on 32 vCPUs.", "The learned potential PET-OMat, finite-difference Hessian to precondition DFT's relaxation (20 atoms): 14 s on 4 vCPUs (AMD EPYC).", "VASP, rVV10 relaxation (20 atoms, 24 k-points, 3 steps): 2.4 min on 32 vCPUs (Intel Xeon).", "VASP, rVV10 single point with band energies (20 atoms, 36 k-points, bands at 74 k-points): 4.1 min on 32 vCPUs (Intel Xeon).", "Together these used 6.2 vCPU-hours."]}}